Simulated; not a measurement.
{"formula": "Ba4Zr3TiO12", "space_group": "I4mm", "property": "vacancy", "of": {"defect": "Ba vacancy", "charge": 0}, "method": {"name": "r²SCAN supercell, relaxed in a fixed cell", "program": "dft", "known_error": "In 25 pure metals the vacancy's energy was 0.3 eV from the measured one on average and up to 1.1 eV off, and five vacancies other than O's in compounds with a gap were 0.2 to 1.1 eV too low; no alloy or metallic compound was checked, and of magnetic compounds only two oxides, whose O vacancies were 0.3 and 0.9 eV too high."}, "notes": ["It is in a supercell of 80 atoms that repeats every 11.7 Å.", "In the compound the chemical potential of Ba is at most its element's, and wherever it is lower, the vacancy costs less by as much.", "Only the neutral defect was calculated, though in a crystal with a gap a charged one may cost less.", "The remaining notes are on the crystal's structure and ground state.", "In a wide-gap oxide of Ti, V, Nb, Ta, Mo or W, the gap in r²SCAN is typically 0 to 15% below the measured edge of absorption, by our tests."], "caution": "Some of these results are doubtful; see the notes after them.", "structure": {"cell": {"a": 8.302, "c": 8.323}, "sites": [["Ba", "8c", 0.2495, 0.2495, 0], ["Zr", "2a", 0, 0, 0.2465], ["Zr", "4b", 0, 0.5, 0.2521], ["Ti", "2a", 0, 0, 0.7446], ["O", "2a", 0, 0, -0.0012], ["O", "2a", 0, 0, 0.5141], ["O", "4b", 0, 0.5, 0.0032], ["O", "8d", 0.2421, 0, 0.7533], ["O", "8d", 0.25, 0, 0.2558]], "relaxed_in": "r²SCAN", "starting_structure": "an ordered model of a disordered alloy, made by putting other elements into a structure from the Materials Project or the Crystallography Open Database and relaxing it with the learned potential PET-OMat"}, "values": {"formation_energy_with_its_atom_put_in_its_element_eV": 9.25, "the_same_with_no_atom_moved_eV": 10.42, "element_as": "bcc Ba (space group Im-3m)", "change_of_net_moment_muB": 0.0}, "ground_state": {"method": "r²SCAN", "program": "dft", "energy_above_hull_meV_per_atom": 10, "magnetic_order": "none"}, "notes_on_the_results": {"notes": ["Relaxing moves the nearest atoms: 12 O by 0.10 Å outwards on average.", "The crystal's gap in r²SCAN is 3.10 eV, and the vacancy leaves 2.0 holes in the valence band or near it. Electrons or holes crowd the band of so small a cell, and an estimate of that, 0.16 eV, has been taken off the energy. Even so, the vacancy's energy can lie 0.5 eV from a lone one's.", "Many real oxides, nitrides and halides trap a hole on one or two anions beside a cation's vacancy, and a functional without exact exchange tends to spread it. So such a vacancy's empty levels may lie much deeper in the gap, and nothing here shows that it is a shallow acceptor.", "A learned potential (PET-OMat) gave DFT its first guess, and found no other low minimum by pushing the atoms around this vacancy. Four further starting structures for DFT had a new bond between two of the vacancy's anions. Those gave no clearly lower form. Also relaxed: the same site from a starting structure with bonded anions, 0.07 eV higher, but 0.09 eV lower without our estimates for crowded bands (its largest move is O's 1.31 Å and its shortest new contact is O–O at 1.48 Å); the same site from a starting structure with bonded anions, 0.17 eV higher (its largest move is O's 0.71 Å and its shortest new contact is O–O at 1.50 Å); the same site from a starting structure with bonded anions, 0.21 eV higher (its largest move is O's 0.70 Å and its shortest new contact is O–O at 1.50 Å)."]}, "run_times": {"this_property": ["The learned potential PET-OMat, relaxations of a supercell with a vacancy (79 atoms, 1 defect position): 34 s on 16 vCPUs (Intel Xeon).", "r²SCAN relaxation in a fixed cell, 6 runs (2×2×2 k-mesh): from 35 s (80 atoms, 7 steps) to 89 s (79 atoms, 11 steps) on 16 vCPUs (AMD EPYC), summing to 6.1 min.", "r²SCAN single point, 16 runs: from 24 s (79 atoms, 2×2×2 k-mesh) to 91 s (79 atoms, 2×2×2 k-mesh, spin-polarised) on 16 vCPUs (AMD EPYC), summing to 14 min.", "r²SCAN single point, 2 runs (20 atoms): 13 s (32 k-points) and 23 s (4×4×4 k-mesh) on 4 vCPUs (AMD EPYC).", "Together these used 5.5 vCPU-hours.", "Its runs, timed or not, include those on the perfect crystal, but not any shared ones behind its element's energy."]}}